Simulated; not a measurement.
{"formula": "K5Se3", "space_group": "I4/m", "property": "refractive index and optical absorption", "method": {"name": "r²SCAN+rVV10 by independent particles, moved to HSE06's gap, without excitons, local fields, phonons or spin–orbit coupling", "program": "dft", "known_error": "In our tests on 54 crystals with direct gaps over 1.2 eV, it missed the refractive index measured below the gap by 3% on average, while Abbe numbers were about a quarter too high, and absorption near the edge was often only half the measured."}, "notes": ["Local fields, which are strong in a molecule or a molecular ion, would lower the index most along its bonds, and can halve the birefringence.", "The onsets share the error of HSE06's gap. In our tests on 150 semiconductors to which it gave 1 to 4 eV, HSE06 missed the measured gap by 0.3 eV on average, and was up to about 1 eV too narrow in ionic ones.", "Coordinates of k are in the reciprocal axes of the conventional cell."], "caution": "Some of these results are doubtful; see the notes after them.", "structure": {"cell": {"a": 12.796, "c": 6}, "sites": [["K", "4d", 0, 0.5, 0.25], ["K", "8h", 0.0884, 0.2165, 0], ["K", "8h", 0.2752, 0.4075, 0], ["Se", "4e", 0, 0, 0.2979], ["Se", "8h", 0.1545, 0.6562, 0]], "relaxed_in": "r²SCAN+rVV10", "starting_structure": "a calculated one from the Materials Project"}, "values": {"refractive_index_at_long_wavelengths": 1.93, "electronic_permittivity": 3.73, "refractive_index_at_589_nm": 2.01, "refractive_index_at_589_nm_by_polarisation": {"across c": 1.94, "along c": 2.13}, "birefringence_at_long_wavelengths": 0.129, "birefringence_at_589_nm": 0.184, "abbe_number": null, "onset_of_direct_absorption_at_1_per_μm_eV": 3.59, "onset_above_band_gap_eV": 2.0, "onset_of_direct_absorption_at_10_per_μm_eV": 4.51, "direct_absorption_at_589_nm_per_μm": 0.55, "efficiency_of_an_ideal_solar_cell_0.5_μm_thick_by_direct_absorption_percent": 8.6}, "ground_state": {"method": "r²SCAN+rVV10", "program": "dft", "energy_above_hull_meV_per_atom": 0, "magnetic_order": "none"}, "notes_on_the_results": {"notes": ["Every transition is moved up by 0.67 eV, which makes the least direct gap 1.69 eV, as in HSE06. The band gap in HSE06 is 1.59 eV, and without phonons nothing is absorbed between the two.", "The transition across r²SCAN+rVV10's least direct gap, at a point near k = (0.06, 0.03, 0.5), is forbidden or nearly so: its Kane energy 2|p|²/m is under 0.01 eV. The first transition at that point whose mean Kane energy is 1 eV or more lies 2.86 eV higher.", "Direct absorption that is under 1 per μm, but can still matter in a thick piece, begins at the least direct gap of 1.69 eV.", "Some polarisation reaches 1 per μm at 2.02 eV, but from 2.06 to 3.58 eV none does, and only at 3.62 eV do they all. By axis, it is first reached at 2.02 eV across c and 3.62 eV along c. In between, the strongest absorption falls back to 0.45 per μm, at 2.41 eV.", "Up to 9 eV, the mean ε₂, smoothed by 0.1 eV, has peaks of 5.9 at 5.8 eV, 6.1 at 6.3 eV and 4.9 at 7.4 eV.", "Light of 589 nm lies above the direct gap, so the index there is the real part of a complex one, which we haven't tested and which can change fast with the wavelength. The mean index rises by 0.0310 from 656 to 486 nm, for an Abbe number of 32.4, which doesn't count, since the crystal absorbs at or near those wavelengths.", "Sunlight (AM1.5G) offers 25.8 mA/cm² above the band gap of 1.59 eV, of which a film 500 nm thick on a mirror, with no reflection at its front, absorbs 7.4 by direct transitions. With only the radiative loss of a perfect absorber with that gap, a film's efficiency would be 8.6%.", "A weaker band lies below the main absorption, and the onset at 1 per μm may be either's.", "The remaining notes are on the crystal's structure and ground state.", "At its size, the gap in r²SCAN+rVV10 is typically 20 to 40% too narrow, by our tests, and can be under half the real one."]}, "run_times": {"this_property": ["HSE06 single point with band energies (16 atoms, 45 k-points, bands at 7 k-points): 75 s on 16 vCPUs (Intel Xeon).", "r²SCAN+rVV10 single point with independent-particle optics (16 atoms, 45 k-points, 179 bands, k·p interpolation between the k-points): 98 s on 4 vCPUs (Intel Xeon).", "r²SCAN+rVV10 single point with independent-particle optics (16 atoms, 45 k-points, 1 k-point for the optics, 26 empty bands): 48 s on 4 vCPUs (Intel Xeon).", "Together these used 30 vCPU-minutes."]}}